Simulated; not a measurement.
{"formula": "TlGe3TaO9", "space_group": "P-6c2", "property": "phonon spectrum", "method": {"name": "harmonic phonons by finite displacements in r²SCAN", "program": "The DFT code for the forces and phonopy 4.13 for the interpolation, with our own scripts for the force constants and sums", "known_error": "In our tests of r²SCAN on insulators without moments, the highest optical frequency at Γ, without any longitudinal shift, was typically 1.3% from the measured one (91 crystals) and the entropy at 298 K 1.2% (62), with nine in ten within about 6 and 4%, but one soft polar mode was 30% too low."}, "notes": ["The force constants are from frozen waves at 4 distinct wavevectors, on a superlattice that is at least 14 Å across.", "The LO–TO splitting is from Born charges and ε∞ found by perturbation theory with r²SCAN.", "The sums over the modes are given whether or not the crystal survives to each temperature, and leave out anharmonicity and thermal expansion.", "An instability between the calculated wavevectors could be missed, as could a weak one to a uniform strain.", "The Debye temperature is that of a Debye spectrum with the same mean frequency, and can lie far from the usual one, which rests on the sound waves.", "The dispersion's lines are in the reciprocal axes of the conventional cell, and run from Γ up to the wave that doubles the primitive cell. A point with * is interpolated, which is least sure for the lowest branches, and can make a real mode imaginary. At ζ = 0 the longitudinal modes have their shift for that direction.", "The vibrations are calculated without spin–orbit coupling, which can shift them with such heavy atoms.", "The remaining notes are on the crystal's structure and ground state.", "In a wide-gap oxide of Ti, V, Nb, Ta, Mo or W, the gap in r²SCAN is typically 0 to 15% below the measured edge of absorption, by our tests."], "caution": "Some of these results are doubtful; see the notes after them.", "structure": {"cell": {"a": 7.047, "c": 10.196}, "sites": [["Tl", "2a", 0, 0, 0], ["Ge", "6k", 0.4511, 0.0445, 0.25], ["Ta", "2c", "1/3", "2/3", 0], ["O", "6k", 0.4032, 0.2666, 0.25], ["O", "12l", 0.1063, 0.4333, 0.1102]], "relaxed_in": "r²SCAN", "starting_structure": "a measured one from the Crystallography Open Database"}, "values": {"has_imaginary_modes": null, "highest_frequency_cm-1": 988, "optical_frequencies_at_gamma_cm-1": [30, 30, 32, 33, 42, 42, 69, 69, 100, 100, 107, 114, 114, 116, 116, 119, 135, 153, 153, 153, 160, 160, 176, 176, 193, 201, 201, 213, 218, 218, 222, 253, 258, 262, 262, 263, 263, 285, 310, 310, 322, 329, 329, 380, 380, 384, 390, 403, 403, 406, 406, 415, 422, 422, 436, 460, 486, 512, 512, 541, 541, 543, 543, 732, 773, 773, 783, 783, 800, 800, 803, 803, 834, 835, 885, 918, 918, 919, 919, 973, 988], "frequencies_at_zone_boundary_cm-1": {"M": [15, 22, 28, 31, 34, 36, 42, 43, 54, 55, 66, 76, 93, 104, 114, 115, 124, 124, 128, 131, 149, 152, 158, 160, 160, 170, 176, 181, 189, 199, 201, 209, 213, 247, 247, 261, 268, 268, 277, 285, 291, 308, 321, 332, 342, 345, 355, 357, 387, 405, 408, 409, 419, 420, 422, 432, 438, 445, 448, 464, 515, 515, 534, 539, 542, 570, 733, 761, 773, 773, 785, 800, 800, 800, 834, 834, 885, 894, 918, 920, 925, 932, 968, 977], "L": [29, 29, 31, 31, 38, 38, 53, 53, 75, 75, 85, 85, 95, 95, 103, 103, 117, 117, 134, 134, 145, 145, 155, 155, 171, 171, 176, 176, 185, 185, 218, 218, 246, 246, 254, 254, 260, 260, 274, 274, 302, 302, 327, 327, 345, 345, 356, 356, 393, 393, 409, 409, 417, 417, 426, 426, 445, 445, 456, 456, 515, 515, 536, 536, 555, 555, 751, 751, 778, 778, 785, 785, 801, 801, 834, 834, 892, 892, 920, 920, 927, 927, 972, 972], "A": [30, 30, 30, 30, 32, 32, 59, 59, 59, 59, 91, 91, 103, 103, 103, 103, 122, 122, 141, 141, 141, 141, 163, 163, 163, 163, 163, 163, 210, 210, 210, 210, 240, 240, 263, 263, 263, 263, 270, 270, 314, 314, 318, 318, 318, 318, 387, 387, 390, 390, 390, 390, 417, 417, 417, 417, 423, 423, 476, 476, 512, 512, 542, 542, 542, 542, 778, 778, 778, 778, 802, 802, 802, 802, 834, 834, 893, 893, 918, 918, 918, 918, 981, 981]}, "dispersion_cm-1": {"(ζ, 0, 0)": {"ζ = 0": [0, 0, 0, 30, 30, 32, 33, 42, 54, 69, 69, 100, 100, 107, 114, 116, 116, 116, 119, 135, 153, 153, 155, 160, 160, 176, 176, 193, 201, 207, 213, 218, 219, 222, 253, 258, 262, 262, 263, 273, 285, 310, 322, 329, 329, 348, 380, 384, 387, 390, 403, 406, 406, 415, 422, 422, 427, 436, 460, 486, 512, 512, 541, 541, 543, 570, 732, 773, 773, 783, 800, 800, 802, 803, 833, 835, 879, 885, 918, 918, 919, 930, 973, 988], "ζ = 1/4*": [22, 26, 29, 31, 32, 33, 44, 48, 63, 64, 70, 71, 88, 104, 113, 115, 121, 121, 122, 139, 147, 151, 156, 159, 161, 173, 179, 181, 192, 205, 206, 212, 214, 248, 251, 253, 264, 265, 275, 285, 292, 295, 314, 331, 342, 346, 367, 370, 391, 400, 402, 408, 414, 418, 420, 428, 432, 438, 454, 478, 513, 513, 538, 541, 542, 570, 732, 773, 773, 777, 785, 800, 800, 800, 834, 834, 881, 892, 918, 919, 922, 932, 971, 982], "ζ = 1/2": [15, 22, 28, 31, 34, 36, 42, 43, 54, 55, 66, 76, 93, 104, 114, 115, 124, 124, 128, 131, 149, 152, 158, 160, 160, 170, 176, 181, 189, 199, 201, 209, 213, 247, 247, 261, 268, 268, 277, 285, 291, 308, 321, 332, 342, 345, 355, 357, 387, 405, 408, 409, 419, 420, 422, 432, 438, 445, 448, 464, 515, 515, 534, 539, 542, 570, 733, 761, 773, 773, 785, 800, 800, 800, 834, 834, 885, 894, 918, 920, 925, 932, 968, 977]}, "(ζ, ζ, 0)": {"ζ = 0": [0, 0, 0, 30, 30, 32, 33, 42, 54, 69, 69, 100, 100, 107, 114, 116, 116, 116, 119, 135, 153, 153, 155, 160, 160, 176, 176, 193, 201, 207, 213, 218, 219, 222, 253, 258, 262, 262, 263, 273, 285, 310, 322, 329, 329, 348, 380, 384, 387, 390, 403, 406, 406, 415, 422, 422, 427, 436, 460, 486, 512, 512, 541, 541, 543, 570, 732, 773, 773, 783, 800, 800, 802, 803, 833, 835, 879, 885, 918, 918, 919, 930, 973, 988], "ζ = 1/3*": [15, 24, 33, 34, 34, 40, 44, 48, 53, 55, 62, 89, 91, 94, 101, 121, 123, 125, 132, 140, 143, 149, 150, 154, 168, 169, 182, 184, 185, 198, 199, 201, 220, 245, 245, 265, 266, 269, 277, 290, 302, 311, 325, 331, 341, 346, 346, 350, 382, 406, 407, 414, 415, 424, 431, 434, 436, 443, 452, 455, 515, 516, 531, 539, 542, 570, 733, 759, 773, 773, 787, 799, 799, 801, 832, 835, 884, 899, 910, 921, 925, 934, 968, 976], "ζ = 1/2": [15, 22, 28, 31, 34, 36, 42, 43, 54, 55, 66, 76, 93, 104, 114, 115, 124, 124, 128, 131, 149, 152, 158, 160, 160, 170, 176, 181, 189, 199, 201, 209, 213, 247, 247, 261, 268, 268, 277, 285, 291, 308, 321, 332, 342, 345, 355, 357, 387, 405, 408, 409, 419, 420, 422, 432, 438, 445, 448, 464, 515, 515, 534, 539, 542, 570, 733, 761, 773, 773, 785, 800, 800, 800, 834, 834, 885, 894, 918, 920, 925, 932, 968, 977]}, "(0, 0, ζ)": {"ζ = 0": [0, 0, 0, 30, 30, 32, 35, 42, 42, 69, 69, 100, 100, 107, 114, 114, 116, 116, 119, 135, 153, 153, 153, 160, 160, 176, 176, 193, 201, 201, 218, 218, 222, 253, 258, 262, 262, 263, 263, 276, 305, 310, 310, 322, 329, 329, 380, 380, 384, 390, 403, 403, 406, 406, 415, 422, 422, 437, 460, 486, 512, 512, 541, 541, 543, 543, 773, 773, 783, 783, 800, 800, 803, 803, 833, 835, 885, 902, 918, 918, 919, 919, 973, 988], "ζ = 1/4*": [19, 19, 30, 31, 31, 32, 44, 44, 52, 77, 77, 90, 90, 111, 111, 113, 115, 128, 128, 128, 150, 150, 154, 159, 159, 172, 172, 182, 204, 204, 216, 216, 227, 252, 260, 260, 260, 265, 265, 275, 308, 312, 312, 319, 326, 326, 383, 383, 385, 389, 397, 397, 412, 412, 417, 421, 421, 432, 466, 483, 512, 512, 541, 541, 542, 542, 775, 775, 782, 782, 801, 801, 803, 803, 834, 835, 887, 899, 918, 918, 919, 919, 976, 986], "ζ = 1/2": [30, 30, 30, 30, 32, 32, 59, 59, 59, 59, 91, 91, 103, 103, 103, 103, 122, 122, 141, 141, 141, 141, 163, 163, 163, 163, 163, 163, 210, 210, 210, 210, 240, 240, 263, 263, 263, 263, 270, 270, 314, 314, 318, 318, 318, 318, 387, 387, 390, 390, 390, 390, 417, 417, 417, 417, 423, 423, 476, 476, 512, 512, 542, 542, 542, 542, 778, 778, 778, 778, 802, 802, 802, 802, 834, 834, 893, 893, 918, 918, 918, 918, 981, 981]}}, "density_of_states": {"bin_width_cm-1": 50, "percent_of_modes": [9, 8, 10, 10, 5, 8, 6, 5, 10, 2, 6, 1, 0, 0, 1, 6, 5, 2, 5, 2]}, "mean_frequency_cm-1": 380, "mean_frequency_by_element_cm-1": {"Tl": 35, "Ge": 303, "Ta": 177, "O": 467}, "debye_temperature_of_the_mean_frequency_K": 730, "widest_gap_cm-1": 162, "branch_groups": [{"branches": 60, "range_cm-1": [0, 486], "kinetic_energy_percent": {"O": 56, "Ge": 25}}, {"branches": 2, "range_cm-1": [512, 516], "kinetic_energy_percent": {"O": 88, "Ge": 11}}, {"branches": 4, "range_cm-1": [531, 570], "kinetic_energy_percent": {"O": 62, "Ge": 38}}, {"branches": 8, "range_cm-1": [732, 803], "kinetic_energy_percent": {"O": 89, "Ge": 11}}, {"branches": 2, "range_cm-1": [832, 835], "kinetic_energy_percent": {"O": 90}}, {"branches": 2, "range_cm-1": [879, 902], "kinetic_energy_percent": {"O": 92}}, {"branches": 4, "range_cm-1": [910, 935], "kinetic_energy_percent": {"O": 95}}, {"branches": 2, "range_cm-1": [968, 988], "kinetic_energy_percent": {"O": 93}}], "zero_point_energy_meV_per_atom": 70.7, "vibrational_free_energy_meV_per_atom": {"50 K": 70, "100 K": 67, "200 K": 54, "298 K": 33, "600 K": -64, "1000 K": -248}, "vibrational_entropy_J_per_K_mol_atoms": {"50 K": 3.6, "100 K": 8.3, "200 K": 16.7, "298 K": 23.3, "600 K": 37.8, "1000 K": 49.8}, "isochoric_heat_capacity_J_per_K_mol_atoms": {"50 K": 4.8, "100 K": 9.1, "200 K": 15.0, "298 K": 18.4, "600 K": 22.6, "1000 K": 24.0}, "isochoric_specific_heat_at_298_K_J_per_g_K": 0.344, "mean_on_site_force_constant_N_per_m": {"Tl": 20, "Ge": 596, "Ta": 517, "O": 282}, "rms_displacement_along_one_axis_at_298_K_Å": null, "rms_displacement_along_one_axis_at_0_K_Å": null, "rms_displacement_by_axis_at_298_K_Å": null}, "measured": ["Measured: highest zone-centre phonon 985 cm⁻¹ (powder, Raman)."], "ground_state": {"method": "r²SCAN", "program": "dft", "energy_above_hull_meV_per_atom": 15, "magnetic_order": "none"}, "notes_on_the_results": {"notes": ["The optical frequencies at Γ are without the shift of the longitudinal modes, which takes none above the highest.", "The zone's boundary is listed only where a wave doubles the cell. The softest mode there has 63% of its kinetic energy on Tl and 29% on O, and moves the atoms mostly along c.", "A mode at Γ or on the zone's boundary is too soft, beside the calculation's noise, to be sure of its frequency or that it's real, so the displacements are unsettled and may be far off, and the sums at 50 to 200 K are less sure than the rest."]}, "run_times": {"this_property": ["r²SCAN single point (28 atoms, 48 k-points): 29 s on 4 vCPUs (AMD EPYC).", "r²SCAN single point, 72 runs: from 16 s (28 atoms, 48 k-points) to 39 s (56 atoms, 24 k-points) on 16 vCPUs, summing to 33 min.", "r²SCAN DFPT permittivity and Born charges with their ground state (28 atoms, 48 k-points, further k-points of its own for the field's response): 22 s on 16 vCPUs (AMD EPYC).", "phonopy, phonon spectrum and thermal properties from given force constants (28 atoms): 5 s on 4 vCPUs (AMD EPYC).", "phonopy, phonon density of states from given force constants (28 atoms): 3 s on 4 vCPUs (AMD EPYC).", "phonopy, phonon dispersion from given force constants (28 atoms): 3 s on 4 vCPUs (AMD EPYC).", "Together these used 9.1 vCPU-hours."]}}